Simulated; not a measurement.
{"series": "Loss of CH2Ph from MMe3(CH2Ph) as a radical, in the gas", "what_changes": "the central atom, M", "about": "These values are gathered from the members' own records, and the series may have further members that aren't given here. A pair of members is compared in the methods that have both. The methods disagree on it if two put it in opposite orders, each by more than any stated margin, and it's otherwise too close to tell if one is within that margin. Signs are counted likewise. A percentage is null where the mean size is within the margin. Agreement between methods doesn't show that they're right.", "quantities": [{"quantity": "the reaction's enthalpy at 298 K, in kJ/mol", "methods_and_checks": ["Single points, in Gaussian bases, on PBE0-D3(BJ) structures, with shared vibrational and spin–orbit terms. CCSD(T) is in a triple-zeta basis, with MP2's correction to quadruple zeta. A member may never have been made. The check that follows covers only the members that are marked as within it. On 36 measured main-group bond enthalpies (nearly all to H, halogens or alkyls, and none of them to Ga or In), ωB97M-V is off by a mean of 10 kJ/mol (3.1%), and passes the marks that were set beforehand."], "members": [{"member": "SiMe3(CH2Ph)", "note": "It's within the check.", "ωB97M-V": 344.4, "PBE0-D3(BJ)": 319.0, "r²SCAN-D4": 301.2, "ωB97M(2)": 344.2, "CCSD(T)": 335.8}, {"member": "GeMe3(CH2Ph)", "note": "It's within the check.", "ωB97M-V": 288.6, "PBE0-D3(BJ)": 277.8, "r²SCAN-D4": 259.6, "ωB97M(2)": 298.2, "CCSD(T)": 295.0}, {"member": "SnMe3(CH2Ph)", "note": "It's within the check.", "ωB97M-V": 245.8, "PBE0-D3(BJ)": 235.2, "r²SCAN-D4": 215.3, "ωB97M(2)": 253.5, "CCSD(T)": 250.7}], "agreement": {"margin": 4.0, "all methods": {"on_each_member's_sign": {"agree": 3, "disagree": 0}, "on_each_pair's_order": {"agree": 3, "disagree": 0}}, "PBE0-D3(BJ) against ωB97M-V": {"on_each_member's_sign": {"agree": 3, "disagree": 0}, "on_each_pair's_order": {"agree": 3, "disagree": 0}, "mean_difference": -15.6, "mean_absolute_difference_as_percent_of_the_mean_size": 5.3, "mean_absolute_difference_in_changes_between_members_as_percent_of_their_mean_size": 15.0}, "r²SCAN-D4 against ωB97M-V": {"on_each_member's_sign": {"agree": 3, "disagree": 0}, "on_each_pair's_order": {"agree": 3, "disagree": 0}, "mean_difference": -34.2, "mean_absolute_difference_as_percent_of_the_mean_size": 11.7, "mean_absolute_difference_in_changes_between_members_as_percent_of_their_mean_size": 14.4}, "ωB97M(2) against ωB97M-V": {"on_each_member's_sign": {"agree": 3, "disagree": 0}, "on_each_pair's_order": {"agree": 3, "disagree": 0}, "mean_difference": 5.7, "mean_absolute_difference_as_percent_of_the_mean_size": 2.0, "mean_absolute_difference_in_changes_between_members_as_percent_of_their_mean_size": 9.9}, "CCSD(T) against ωB97M-V": {"on_each_member's_sign": {"agree": 3, "disagree": 0}, "on_each_pair's_order": {"agree": 3, "disagree": 0}, "mean_difference": 0.9, "mean_absolute_difference_as_percent_of_the_mean_size": 2.3, "mean_absolute_difference_in_changes_between_members_as_percent_of_their_mean_size": 15.2}}}, {"quantity": "the length of the bond that breaks, in Å", "methods_and_checks": ["Relaxed in PBE0-D3(BJ), in the DFT code. On 33 measured gas-phase bond lengths, PBE0-D3(BJ) is off by a mean of 0.009 Å (0.5%), and passes the marks that were set beforehand."], "members": [{"member": "SiMe3(CH2Ph)", "PBE0-D3(BJ)": 1.896}, {"member": "GeMe3(CH2Ph)", "PBE0-D3(BJ)": 1.976}, {"member": "SnMe3(CH2Ph)", "PBE0-D3(BJ)": 2.177}]}]}